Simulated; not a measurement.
{"property": "binding of a point defect to a dislocation", "host": "SiC", "host_structure": "zinc-blende", "dislocation": "90° Shockley partial", "burgers_vector": "1/6⟨112⟩, 1.78 Å long", "line": "⟨110⟩", "glide_plane": "{111}", "core": "C core", "form": "glide set, with the double-period reconstruction", "defect": "Cl in place of C", "series": ["Substitutes for C, and its vacancy, at the 90° Shockley partial (C core; double period) in 3C-SiC, by defect", "Cl in place of C at the dislocations of 3C-SiC, by dislocation"], "definition": "The defect's energy in the perfect crystal less that at its best place found at the core, each over the same cell without it, so that a positive value means attraction. The defect is defined by the atoms added and removed, and may take any shape. The main value has the Fermi level at the middle of each method's own gap, and on each side the charge that HSE06 makes stable there, among those found. The cores' own bands keep their filling.", "cell": "A periodic cell of 576 atoms, 12.3 Å long along the line, has two straight dislocations of opposite sign, joined by a ribbon of intrinsic stacking fault. Each lies 15 Å from the nearest other, and the cell was strained to cancel its mean stress, except along the line. The two cores are chemically unlike. One dislocation takes the defect.", "method": "Plane-wave PAW DFT in our DFT code, at 0 K, with no vibrations or spin–orbit coupling. Every run has a cutoff of 330 eV (the middle of its fade, and below the program's default for many elements) and Gaussian smearing of 0.01 eV. r²SCAN relaxed the structures, at its own lattice. The values in HSE06 and a dielectric-dependent r²SCAN hybrid (15.3% exact exchange, which is 1/ε∞ in r²SCAN) are single points on those. Each supercell's energy follows our DFT code's search for lower electronic states, magnetic ones included. The reference is a perfect supercell of 576 atoms with the same length along the line. Forces are under 0.02 eV/Å, at the k-point (¼, ¼, ¼). Charged cells have Kumagai and Oba's correction, with r²SCAN's static permittivity (a mean of 9.8), and the two cells are aligned by the potential at the atoms farthest from the cores. A charge counts only where our own test finds its carriers bound to the defect, and not spread through the cell or along a core. A carrier that only a hybrid's own relaxation would trap is missed.", "search": "At the core the learned potential PET-MAD made 66 relaxations, from unlike sites and from random leaps. At each charge of the main search another learned potential relaxed 46 starts. DFT relaxed 35 structures: the lowest of those and some sites picked for their strain or bonding, and at other charges its own lowest and some with a bond opened, and some for their likeness to the crystal's best. The perfect crystal was searched likewise, with 4 in DFT.", "known_errors": "This kind of calculation missed its small check against measurements. In Si, r²SCAN binds neutral O 44% and neutral B 90% more strongly than measured, and neutral Au 53% more weakly, though measurements average over sites. A weaker check of sites, mostly against images of nitride alloys, passed with 9 of 10: in eight cases in GaN, AlN and diamond (four from one experiment) r²SCAN puts the solute on the observed side of the core, as its size alone would, and in GaN it picks the dislocation that gathers more Al, but not the one that gathers more Mg. Binding energies in other hosts, and the charge levels, are unchecked. In 15 repeats, a cell with 1.8 times the atoms changed r²SCAN's binding by 0.025 eV (3%) on average, and by up to 0.08 eV (20%) for a charged dopant in GaAs. In 5, a longer line changed it by 0.016 eV (1%) on average. In 29 random cases, two searches from different seeds, one twice as wide and neither with exchanges of atoms, gave main values within 0.05 eV in 25. For a vacancy and an interstitial in SiC they differed by 0.6 and 0.7 eV (19 and 66%). In 6 cases the energy at some charge differed by over 0.1 eV, so the other charges and the levels are less sure. On 67 bindings in 14 semiconductors, r²SCAN in VASP differed by 0.024 eV (2%) on average, and at most by 0.18 eV (43%), for Cu in InP. That leaves out five in which VASP ended in another spin state, and those in which it gave no value. In 58 tests of r²SCAN, PBEsol and RPBE on small cells, these settings gave forces within 0.5% of those at 600 eV with the default cores.", "charge": {"at_the_core": 2, "in_the_perfect_crystal": 3}, "binding_energy_eV": {"r²SCAN": 2.14, "HSE06": 1.79, "dielectric-dependent r²SCAN hybrid": 2.13}, "agreement": "All find attraction. They span 0.35 eV, or 17% of their mean size.", "by_charge": {"+3": {"r²SCAN at the core": "4 Si at 2.28–2.45 Å, 0.0 μB, and metastable, as freeing carriers to a band gains 0.10 eV", "r²SCAN in the perfect crystal": "4 Si at 2.29 Å, 0.0 μB"}, "+2": {"r²SCAN at the core": "3 Si + 1 C at 2.19–2.58 Å, 1.0 μB", "r²SCAN in the perfect crystal": "4 Si at 2.31 Å, 1.0 μB", "binding_eV": {"r²SCAN": 2.25, "HSE06": 2.11}}, "+1": {"r²SCAN at the core": "3 Si + 1 C at 2.13–2.66 Å, 0.0 μB", "r²SCAN in the perfect crystal": "4 Si at 2.32–2.33 Å, 0.0 μB", "binding_eV": {"r²SCAN": 2.56, "HSE06": 2.54}}, "0": {"r²SCAN at the core": "3 Si at 2.15–2.22 Å, 1.0 μB, but not stable while the clean core is neutral, so the core itself may hold these carriers", "r²SCAN in the perfect crystal": "leaves electrons in a band"}, "−1": {"r²SCAN at the core": "3 Si at 2.13–2.21 Å, 0.0 μB, but not stable while the clean core is neutral, so the core itself may hold these carriers", "r²SCAN in the perfect crystal": "not calculated"}, "−2": {"r²SCAN at the core": "leaves electrons in a band", "r²SCAN in the perfect crystal": "not calculated"}, "−3": {"r²SCAN at the core": "3 Si + 1 C at 2.18–2.60 Å, 0.0 μB, but not stable while the clean core is neutral, so the core itself may hold these carriers", "r²SCAN in the perfect crystal": "not calculated"}}, "charge_levels": {"about": "Transitions between the charges that count, in eV above the perfect crystal's valence edge, so with no shallow, hydrogen-like ones. HSE06 has only the charges that r²SCAN makes stable, or nearly so, in or near its gap, at the core or in the crystal. The core's are given only within the window in which the clean core stays neutral, as judged by the clean array's bands and by opening a bond to trap two carriers.", "r²SCAN": {"crystal's_gap": 1.72, "in_the_perfect_crystal": {"+3/+2": 0.97, "+2/+1": 1.29}, "window": [0.52, 1.72], "at_the_core": {"+2/+1": 0.99}, "binding_eV_with_the_Fermi_level_at_the_window's_ends": [1.8, 2.56]}, "HSE06": {"crystal's_gap": 2.23, "in_the_perfect_crystal": {"+3/+2": 1.43, "+2/+1": 1.76}, "window": [0.55, 2.23], "at_the_core": {"+2/+1": 1.32}, "binding_eV_with_the_Fermi_level_at_the_window's_ends": [1.23, 2.54]}}, "by_place": {"about": "r²SCAN's binding at each unlike place that it relaxed, with the charge +1 there and in the perfect crystal.", "columns": ["x from the core's middle (Å)", "y", "the clean site's volume (% over the crystal's)", "nearest atoms", "binding (eV)"], "rows": [[0.1, -0.1, -4.4, "3 Si + 1 C at 2.13–2.66 Å", 2.56], [-2.1, 0.0, -2.4, "3 Si + 1 C at 2.15–2.57 Å", 2.55], [0.1, -0.1, -5.6, "3 Si at 2.14–2.21 Å", 2.52], [2.3, 0.0, -2.1, "3 Si + 1 C at 2.15–2.55 Å", 2.5], [0.2, 2.5, 7.3, "4 Si at 2.29–2.70 Å", 0.78], [0.1, 2.4, 7.3, "4 Si at 2.29–2.48 Å", 0.21], [-7.1, 7.6, 0.3, "4 Si at 2.32–2.34 Å", 0.0, "between the dislocations"], [-1.7, -2.7, -8.1, "4 Si at 2.18–2.36 Å", -0.94]]}, "structures_in_r²SCAN": {"about": "Of the main states. Atoms are given in Å from the guest, with z along the line, and at the core y normal to {111}. The crystal's nearest neighbours are 1.89 Å apart. A Löwdin charge depends on its basis, and suits only a comparison of the two places.", "clean_core": {"period_ang": 6.16, "in_6.16_ang_of_line": {"rings_of_3_4_5_or_7_atoms": {"5": 4, "7": 8}, "atoms_without_their_four_usual_neighbours": {"C bonded to 1 C and 3 Si": 4}}, "shortest_and_longest_bonds_ang": {"Si–C": [1.82, 2.01], "C–C": [1.68, 1.69]}, "least_and_greatest_bond_angle_deg": [92, 136]}, "at_the_core": {"ang_from_the_core's_middle": 2.1, "side": "level with its middle", "clean_site's_Voronoi_volume_percent_over_the_crystal's": -2.4, "clean_site's_neighbours": {"C": 1, "Si": 3}, "electron's_potential_energy_at_the_clean_site_over_the_far_atoms'_eV": -0.68, "nearest_atoms": "3 Si + 1 C at 2.19–2.58 Å", "ang_off_its_site": 0.3, "host_atoms_that_moved_over_0.3_bonds": 1, "Lowdin_charge_e": 0.12, "moment_added_to_the_cell_muB": 1.0, "guest's_Hirshfeld_moment_muB": 0.06, "charge_correction_eV": 0.37, "atoms": ["Cl 0.00 0.00 0.00", "Si -1.06 0.78 1.75", "Si -1.02 0.79 -1.86", "Si -0.35 -2.23 0.00", "C 2.21 -0.18 -1.32", "Si 2.84 0.62 0.22", "C 0.52 -2.54 1.55", "C -0.62 2.56 1.51", "C -0.11 -0.01 3.04", "C -0.60 2.56 -1.56", "C 0.48 -2.59 -1.56", "C -2.69 0.04 -1.59", "C -2.74 0.04 1.51", "C -0.02 0.01 -3.15", "C -2.13 -2.52 -0.02", "Si 2.24 -2.01 -1.48", "C 2.29 2.48 0.05"]}, "in_the_perfect_crystal": {"nearest_atoms": "4 Si at 2.29 Å", "ang_off_its_site": 0.0, "host_atoms_that_moved_over_0.3_bonds": 0, "Lowdin_charge_e": 0.15, "moment_added_to_the_cell_muB": 0.0, "charge_correction_eV": 0.86, "atoms": ["Cl 0.00 0.00 0.00", "Si -1.08 0.77 -1.86", "Si -1.08 0.77 1.86", "Si 0.00 -2.29 0.00", "Si 2.16 0.77 0.00", "C 0.00 0.00 3.10", "C 0.00 0.00 -3.10", "C 2.69 0.00 1.56", "C 0.90 -2.54 1.56", "C 2.69 0.00 -1.56", "C 0.90 -2.54 -1.56", "C 1.79 2.54 0.00", "C -1.80 -2.54 0.00", "C -2.70 0.00 -1.55", "C -0.90 2.54 1.55", "C -2.70 0.00 1.55", "C -0.90 2.54 -1.55"]}}, "run_times": ["r²SCAN relaxation of the host alone in the dipole's cell, with a search for lower electronic states, in our DFT code (576 atoms): 19 s on one H100.", "a search of a defect's sites and shapes, with the learned potential PET-MAD, 2 runs (576 atoms): 258 to 322 s each on 16 vCPUs (AMD EPYC).", "r²SCAN relaxation of the defect in the dipole's cell, with a search for lower electronic states, in our DFT code, 35 runs (576 atoms): 19 to 120 s each on one H100.", "relaxations with a learned potential, and not DFT, 12 runs (576 atoms): 4 to 15 s each on one shared H100.", "r²SCAN relaxation of the host after the guest has left, in the dipole's cell, with a search for lower electronic states, in our DFT code, 6 runs (576 atoms): 18 to 24 s each on one H100.", "HSE06 single point of the defect in the dipole's cell, with a search for lower electronic states, in our DFT code, 5 runs (576 atoms): 31 to 40 s each on one H100.", "HSE06 single point of the host alone in the dipole's cell, with a search for lower electronic states, in our DFT code (576 atoms): 29 s on one H100.", "r²SCAN relaxation of carriers that the clean core traps, in the dipole's cell, with a search for lower electronic states, in our DFT code, 2 runs (576 atoms): 24 to 63 s each on one H100.", "dielectric-dependent r²SCAN hybrid single point of the defect in the dipole's cell, with a search for lower electronic states, in our DFT code, 2 runs (576 atoms): 39 to 41 s each on one H100.", "dielectric-dependent r²SCAN hybrid single point of the host alone in the dipole's cell, with a search for lower electronic states, in our DFT code (576 atoms): 43 s on one H100.", "r²SCAN relaxation of the host alone in the perfect supercell, with a search for lower electronic states, in our DFT code (576 atoms): 245 s on 16 vCPUs (AMD EPYC).", "r²SCAN relaxation of the defect in the perfect supercell, with a search for lower electronic states, in our DFT code, 4 runs (576 atoms): 19 to 36 s each on one H100.", "HSE06 single point of the defect in the perfect supercell, with a search for lower electronic states, in our DFT code, 3 runs (576 atoms): 30 to 31 s each on one H100.", "HSE06 single point of the host alone in the perfect supercell, with a search for lower electronic states, in our DFT code (576 atoms): 29 s on one H200.", "dielectric-dependent r²SCAN hybrid single point of the defect in the perfect supercell, with a search for lower electronic states, in our DFT code (576 atoms): 39 s on one H100.", "dielectric-dependent r²SCAN hybrid single point of the host alone in the perfect supercell, with a search for lower electronic states, in our DFT code (576 atoms): 36 s on one H200."]}